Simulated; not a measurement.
{"formula": "BaEu(OH)2Cl2", "space_group": "P3m1", "property": "effective masses", "method": {"name": "r²SCAN without spin–orbit coupling or phonons, as the bare bands' conductivity masses, averaged over each edge's carriers at 300 K", "program": "The DFT code and BoltzTraP2 26.3.1", "known_error": "We have no test on magnets or on bands as narrow as its holes', whose masses depend strongly on the functional, and whose real carriers often hop as small polarons."}, "notes": ["A carrier's mass is the harmonic mean over directions.", "The distance to the next band is the least at one k-point, among the states within 0.1 eV of the edge.", "A density-of-states mass is that of one band with both spins which would hold as many carriers.", "Spin–orbit coupling on its heavy atoms can change the masses markedly.", "The moments are held in their order, which a real crystal may have lost at 300 K. Another order, even of nearly the same energy, can halve or double a heavy mass.", "Values are capped at 50 mₑ. A heavier mass is only rough, and the interpolation's noise can make it far too light.", "r²SCAN puts europium's filled 4f states too high, so the holes here may be theirs where a real crystal's aren't.", "The remaining notes are on the crystal's structure and ground state.", "r²SCAN can make the volume of a compound of divalent Eu 5% too small.", "Going by its formulas, the lowest mixture of competing phases holds more trivalent Eu than the crystal does. r²SCAN binds that ion too weakly, and so puts the crystal too low against that mixture, by up to about 40 meV per atom.", "r²SCAN puts europium's filled 4f states too high, so the real gap may be much wider than r²SCAN's.", "r²SCAN can choose the wrong magnetic order, or give one to a crystal that really has none."], "caution": "Some of these results are doubtful; see the notes after them.", "structure": {"cell": {"a": 4.28, "c": 10.07}, "sites": [["Ba", "1a", 0, 0, 0], ["Eu", "1b", "1/3", "2/3", 0.4994], ["O", "1c", "2/3", "1/3", 0.0762], ["O", "1c", "2/3", "1/3", 0.5573], ["H", "1c", "2/3", "1/3", 0.1722], ["H", "1c", "2/3", "1/3", 0.6532], ["Cl", "1a", 0, 0, 0.3207], ["Cl", "1b", "1/3", "2/3", 0.798]], "relaxed_in": "r²SCAN", "starting_structure": "a calculated one from the Open Quantum Materials Database"}, "values": {"electron_mass_mₑ": 0.44, "electron_masses_by_direction_mₑ": {"in the ab plane": 0.43, "along c": 0.45}, "electron_density_of_states_mass_mₑ": 0.27, "effective_density_of_conduction_states_at_300_K_per_cm3": 3.6e+18, "conduction_bottom_at": "Γ", "distance_to_the_next_conduction_band_of_its_spin_eV": 0.65, "distance_to_the_conduction_bottom_of_the_other_spin_eV": 0.16, "hole_mass_mₑ": "over 50", "hole_masses_by_direction_mₑ": {"in the ab plane": 34, "along c": "over 50"}, "hole_density_of_states_mass_mₑ": 19, "effective_density_of_valence_states_at_300_K_per_cm3": 2e+21, "valence_top_at": "K", "distance_to_the_next_valence_band_of_its_spin_eV": 0.03, "distance_to_the_valence_top_of_the_other_spin_eV": "over 3"}, "ground_state": {"method": "r²SCAN", "program": "dft", "energy_above_hull_meV_per_atom": 38, "magnetic_order": "ferromagnetic", "kind_of_order_is_decided_in_this_method": false}, "notes_on_the_results": {"notes": ["Holes, whose edge lies at K: 33.5 mₑ in the ab plane and 15000 along c, with a harmonic mean of 50. Their density-of-states mass, that of one band with both spins which would hold as many carriers as all their valleys do, is 18.8 mₑ. At the edge's own wavevector, the next band of its spin lies 0.14 eV lower. Among the states within 0.1 eV of the edge, that vertical distance falls to about 0.03 eV. The other spin's edge lies about 4.76 eV lower.", "The gap of these bands, 0.58 eV, is well under HSE06's, 2.53, so their edges may be other states than the real ones, or have other shapes.", "The remaining notes are on the crystal's structure and ground state.", "The magnetic order is undecided, since the lowest states are too close to rank with confidence.", "The gap depends on the order: in r²SCAN and on the same k-points, another state, with opposed spins and no net moment, has a gap that is 0.07 eV wider."]}, "run_times": {"this_property": ["r²SCAN single point with band energies, 5 runs (8 atoms, 576 k-points, spin-polarised): from 7 s (bands at 50 k-points) to 48 s (bands at 75 k-points) on 16 vCPUs, summing to 2.3 min.", "BoltzTraP2, band interpolation and Boltzmann transport (8 atoms, 9 bands, 137 irreducible k-points): 7 s on 4 vCPUs (Intel Xeon).", "Together these used 38 vCPU-minutes."]}}